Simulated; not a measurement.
{"series": "Al in the voids of amorphous conductors", "what_changes": "the host", "about": "These values are gathered from the members' own records, and the series may have further members that aren't given here. A pair of members is compared in the methods that have both. The methods disagree on it if two put it in opposite orders, each by more than any stated margin, and it's otherwise too close to tell if one is within that margin. Signs are counted likewise. A percentage is null where the mean size is within the margin. Agreement between methods doesn't show that they're right.", "quantities": [{"quantity": "the mean solution energy of an extra atom that was put into a void, against its element, in eV", "methods_and_checks": [{"for": ["amorphous Al₆₀Ti₄₀", "amorphous Co₅₀Ta₅₀", "amorphous Co₅₀Ti₅₀", "amorphous Co₅₀Zr₅₀", "amorphous Co₅₅W₄₅", "amorphous Cu₅₀Ta₅₀", "amorphous Cu₅₀Zr₅₀", "amorphous Ir₄₅Ta₅₅", "amorphous Ni₅₀Ta₅₀", "amorphous Ni₅₀Zr₅₀", "amorphous Ni₅₅W₄₅", "amorphous Ni₆₀Nb₄₀", "amorphous Ru₅₀Ta₅₀", "amorphous Ru₅₀Ti₅₀", "amorphous Ru₅₀Zr₅₀", "amorphous Ru₇₀Ta₃₀", "amorphous Ti₆₀Ni₄₀", "amorphous Zr₆₁Ni₃₉"], "about": "Plane-wave PAW DFT, on paths that a learned potential proposed, in cells of 100 to 120 atoms that learned potentials quenched. The other methods are single points on them, and PBEsol's and RPBE's are scaled to their own volumes. This missed its check. In 16 scored cases in glasses of metals alone, the main method's mean barrier was on average 48% from the measured activation energy of diffusion (Hahn et al., 1987; Dörner and Mehrer, 1991; Sharma et al., 1994; Faupel et al., 2003; Rigoni et al., 2024), and too low in all, where our mark was 20%. So these single hops' barriers and rates shouldn't be taken for those of long-range diffusion. Changes between guests in one glass were off by a mean of 0.18 eV, or 65% of their measured size, and 8 of the 8 over 0.3 eV had the right sign. Ag's mean barrier in CuZr was 32% over a doubtful measurement that we had set aside beforehand. No solution energy was checked. Sites differ, so in nitrides and carbides a case's mean solution energy has a standard error of about 0.24 eV (34% of its typical size), and its mean barrier one of 0.23 eV (18%). In other hosts those are 0.16 eV (26%) and 0.18 eV (16%)."}, {"for": ["amorphous Co₂₀Fe₆₀B₂₀", "amorphous Co₆₉W₁₄P₁₇", "amorphous Ni₈₀P₂₀", "amorphous Pd₈₀Si₂₀", "amorphous Ru₇₂B₂₈", "amorphous Ru₈₀P₂₀"], "about": "Plane-wave PAW DFT, on paths that a learned potential proposed, in cells of 100 to 120 atoms that learned potentials quenched. The other methods are single points on them, and PBEsol's and RPBE's are scaled to their own volumes. This missed its check. In 16 scored cases in Pd–Cu–Si and Fe–Ni–B glasses, the main method's mean barrier was on average 58% from the measured activation energy of diffusion (as tabulated by Faupel et al., Rev. Mod. Phys., 2003), and too low in all, where our mark was 25%. So these single hops' barriers and rates shouldn't be taken for those of long-range diffusion. Changes between guests in one glass were off by a mean of 0.84 eV, or 95% of their measured size, and 29 of the 45 over 0.3 eV had the right sign. No solution energy was checked. Sites differ, so in nitrides and carbides a case's mean solution energy has a standard error of about 0.24 eV (34% of its typical size), and its mean barrier one of 0.23 eV (18%). In other hosts those are 0.16 eV (26%) and 0.18 eV (16%)."}, {"for": ["amorphous Hf₄₁Si₁₁N₄₈", "amorphous MoN", "amorphous Mo₂C", "amorphous Mo₃₆Si₁₈N₄₆", "amorphous NbN", "amorphous Ru₃₇Ta₃₇N₂₆", "amorphous Ru₄₆W₂₈N₂₆", "amorphous TaB₂", "amorphous TaC", "amorphous TaN", "amorphous Ta₂N", "amorphous Ta₃₆Si₁₄N₅₀", "amorphous Ta₃₉Al₁₄N₄₇", "amorphous Ta₄N", "amorphous Ta₄₀W₃₅Si₂₅", "amorphous Ta₅₀C₂₅N₂₅", "amorphous Ta₅₀N₃₂O₁₈", "amorphous Ta₅₀Si₂₀N₃₀", "amorphous Ta₇₅Si₂₅", "amorphous TiB₂", "amorphous TiN", "amorphous TiSi", "amorphous Ti₃₅Al₁₅N₅₀", "amorphous Ti₃₅Si₂₂N₄₃", "amorphous Ti₃₈B₂₅N₃₇", "amorphous Ti₄₂C₁₇N₄₁", "amorphous Ti₄₂Si₈N₅₀", "amorphous Ti₄₇N₃₃O₂₀", "amorphous VN", "amorphous WN", "amorphous WSi₂", "amorphous W₂C", "amorphous W₂N", "amorphous W₃₆Si₁₄N₅₀", "amorphous W₃₉Si₂₃N₃₈", "amorphous W₄N", "amorphous W₅₀Si₂₀N₃₀", "amorphous W₆₄B₂₀N₁₆", "amorphous Zr₄₁Si₁₁N₄₈"], "about": "Plane-wave PAW DFT, on paths that a learned potential proposed, in cells of 100 to 120 atoms that learned potentials quenched. The other methods are single points on them, and PBEsol's and RPBE's are scaled to their own volumes. This missed its check. It rests on three loose measurements of Cu's activation energy, with a mark of 25% on average. The last probably includes the energy of solution, and our mean top over the element is 58% under it. We found no value that we could use for amorphous Ta–N, Ta–Si–N, Ti–Si–N, W–N or a carbide. In 32 scored cases in metallic glasses the same barrier was on average 53% off, and too low in all. So these single hops' barriers and rates shouldn't be taken for those of long-range diffusion. No solution energy was checked. Sites differ, so in nitrides and carbides a case's mean solution energy has a standard error of about 0.24 eV (34% of its typical size), and its mean barrier one of 0.23 eV (18%). In other hosts those are 0.16 eV (26%) and 0.18 eV (16%)."}], "members": [{"member": "amorphous Al₆₀Ti₄₀"}, {"member": "amorphous Co₂₀Fe₆₀B₂₀"}, {"member": "amorphous Co₅₀Ta₅₀"}, {"member": "amorphous Co₅₀Ti₅₀"}, {"member": "amorphous Co₅₀Zr₅₀"}, {"member": "amorphous Co₅₅W₄₅"}, {"member": "amorphous Co₆₉W₁₄P₁₇"}, {"member": "amorphous Cu₅₀Ta₅₀", "note": "In 3 of 6 places it took a host atom's site.", "r²SCAN": -0.33, "PBEsol": -0.25, "RPBE": -0.24}, {"member": "amorphous Cu₅₀Zr₅₀", "note": "In 1 of 6 places it took a host atom's site. Its record has doubts on 1 of 6 places.", "r²SCAN": -0.32, "PBEsol": -0.19, "RPBE": -0.24}, {"member": "amorphous Hf₄₁Si₁₁N₄₈", "PBEsol": 0.26, "RPBE": 0.7}, {"member": "amorphous Ir₄₅Ta₅₅", "note": "In 2 of 6 places it took a host atom's site.", "r²SCAN": -0.54, "PBEsol": -0.57, "RPBE": -0.49}, {"member": "amorphous MoN"}, {"member": "amorphous Mo₂C", "note": "In 1 of 6 places it took a host atom's site. Its record has doubts on 2 of 6 places.", "PBEsol": 0.84, "RPBE": 0.88}, {"member": "amorphous Mo₃₆Si₁₈N₄₆"}, {"member": "amorphous NbN", "note": "In 1 of 6 places it took a host atom's site. Its record has doubts on 2 of 6 places.", "PBEsol": -0.28, "RPBE": 0.14}, {"member": "amorphous Ni₅₀Ta₅₀", "note": "In 4 of 6 places it took a host atom's site.", "r²SCAN": -0.03, "PBEsol": 0.0, "RPBE": -0.02}, {"member": "amorphous Ni₅₀Zr₅₀", "note": "In 4 of 6 places it took a host atom's site.", "r²SCAN": -0.66, "RPBE": -0.56}, {"member": "amorphous Ni₅₅W₄₅", "note": "In 5 of 6 places it took a host atom's site. Its record has doubts on 1 of 6 places.", "PBEsol": -1.0, "RPBE": -0.91}, {"member": "amorphous Ni₆₀Nb₄₀", "note": "In 5 of 6 places it took a host atom's site. Its record has doubts on 1 of 6 places.", "PBEsol": -0.48, "RPBE": -0.5}, {"member": "amorphous Ni₈₀P₂₀"}, {"member": "amorphous Pd₈₀Si₂₀", "note": "In 1 of 6 places it took a host atom's site. Its record has doubts on 1 of 6 places.", "r²SCAN": -1.33, "PBEsol": -1.45, "RPBE": -1.37}, {"member": "amorphous Ru₃₇Ta₃₇N₂₆", "note": "In 1 of 6 places it took a host atom's site.", "PBEsol": 0.03, "RPBE": 0.14}, {"member": "amorphous Ru₄₆W₂₈N₂₆", "note": "Its record has doubts on 3 of 6 places.", "r²SCAN": -0.68, "PBEsol": -0.68, "RPBE": -0.45}, {"member": "amorphous Ru₅₀Ta₅₀", "note": "In 1 of 6 places it took a host atom's site.", "r²SCAN": -0.41, "PBEsol": -0.34, "RPBE": -0.36}, {"member": "amorphous Ru₅₀Ti₅₀", "note": "5 of 6 places gave a value. In 3 of 6 places it took a host atom's site.", "PBEsol": -0.63}, {"member": "amorphous Ru₅₀Zr₅₀", "note": "In 1 of 6 places it took a host atom's site.", "r²SCAN": -0.75, "PBEsol": -0.78, "RPBE": -0.74}, {"member": "amorphous Ru₇₀Ta₃₀", "note": "In 3 of 6 places it took a host atom's site.", "r²SCAN": -0.75, "PBEsol": -0.7, "RPBE": -0.68}, {"member": "amorphous Ru₇₂B₂₈", "note": "In 2 of 6 places it took a host atom's site. Its record has doubts on 1 of 6 places.", "r²SCAN": -0.36, "PBEsol": -0.28, "RPBE": -0.31}, {"member": "amorphous Ru₈₀P₂₀", "note": "In 1 of 6 places it took a host atom's site.", "RPBE": -0.55}, {"member": "amorphous TaB₂", "note": "In 1 of 6 places it took a host atom's site. Its record has doubts on 2 of 6 places.", "r²SCAN": 0.51, "PBEsol": 0.24, "RPBE": 0.51}, {"member": "amorphous TaC", "note": "Its record has doubts on 2 of 6 places.", "r²SCAN": -0.37, "PBEsol": -0.75, "RPBE": -0.33}, {"member": "amorphous TaN", "note": "Its record has doubts on 3 of 6 places.", "r²SCAN": 0.57, "PBEsol": 0.31, "RPBE": 0.75}, {"member": "amorphous Ta₂N", "note": "Its record has doubts on 3 of 6 places.", "PBEsol": 0.08, "RPBE": 0.28}, {"member": "amorphous Ta₃₆Si₁₄N₅₀", "note": "Its record has doubts on 3 of 6 places.", "r²SCAN": -0.39, "RPBE": -0.13}, {"member": "amorphous Ta₃₉Al₁₄N₄₇", "r²SCAN": 0.86, "PBEsol": 0.62, "RPBE": 0.92}, {"member": "amorphous Ta₄N", "r²SCAN": -0.56, "PBEsol": -0.52, "RPBE": -0.48}, {"member": "amorphous Ta₄₀W₃₅Si₂₅", "note": "In 2 of 6 places it took a host atom's site. Its record has doubts on 4 of 6 places.", "RPBE": 0.67}, {"member": "amorphous Ta₅₀C₂₅N₂₅", "note": "Its record has doubts on 2 of 6 places.", "r²SCAN": 0.1, "PBEsol": -0.11, "RPBE": 0.18}, {"member": "amorphous Ta₅₀N₃₂O₁₈", "note": "Its record has doubts on 1 of 6 places.", "r²SCAN": -0.21, "RPBE": 0.32}, {"member": "amorphous Ta₅₀Si₂₀N₃₀"}, {"member": "amorphous Ta₇₅Si₂₅", "note": "In 1 of 6 places it took a host atom's site.", "r²SCAN": 0.96, "PBEsol": 1.0, "RPBE": 0.95}, {"member": "amorphous TiB₂"}, {"member": "amorphous TiN", "note": "Its record has doubts on 2 of 4 places.", "r²SCAN": 0.51, "PBEsol": 0.26, "RPBE": 0.65}, {"member": "amorphous TiSi", "note": "In 1 of 6 places it took a host atom's site. Its record has doubts on 1 of 6 places.", "r²SCAN": 0.57, "RPBE": 0.54}, {"member": "amorphous Ti₃₅Al₁₅N₅₀", "r²SCAN": 0.44, "PBEsol": -0.01, "RPBE": 0.57}, {"member": "amorphous Ti₃₅Si₂₂N₄₃"}, {"member": "amorphous Ti₃₈B₂₅N₃₇", "note": "Its record has doubts on 3 of 6 places.", "PBEsol": -0.32, "RPBE": 0.18}, {"member": "amorphous Ti₄₂C₁₇N₄₁", "note": "In 1 of 6 places it took a host atom's site. Its record has doubts on 1 of 6 places.", "PBEsol": -1.14, "RPBE": -0.52}, {"member": "amorphous Ti₄₂Si₈N₅₀", "note": "In 1 of 6 places it took a host atom's site.", "r²SCAN": -0.35, "RPBE": -0.08}, {"member": "amorphous Ti₄₇N₃₃O₂₀", "r²SCAN": 0.08, "PBEsol": -0.1, "RPBE": 0.44}, {"member": "amorphous Ti₆₀Ni₄₀"}, {"member": "amorphous VN"}, {"member": "amorphous WN", "note": "In 1 of 6 places it took a host atom's site. Its record has doubts on 2 of 6 places.", "PBEsol": -0.93}, {"member": "amorphous WSi₂", "note": "In 1 of 6 places it took a host atom's site. Its record has doubts on 1 of 6 places.", "r²SCAN": -0.19, "PBEsol": -0.25, "RPBE": -0.15}, {"member": "amorphous W₂C", "note": "In 1 of 6 places it took a host atom's site. Its record has doubts on 2 of 6 places.", "r²SCAN": 0.29, "PBEsol": 0.17, "RPBE": 0.35}, {"member": "amorphous W₂N", "note": "In 2 of 6 places it took a host atom's site. Its record has doubts on 4 of 6 places.", "PBEsol": -0.16, "RPBE": 0.15}, {"member": "amorphous W₃₆Si₁₄N₅₀", "note": "In 1 of 6 places it took a host atom's site. Its record has doubts on 2 of 6 places.", "r²SCAN": -1.12, "PBEsol": -1.0}, {"member": "amorphous W₃₉Si₂₃N₃₈", "note": "Its record has doubts on 1 of 6 places.", "PBEsol": -0.97}, {"member": "amorphous W₄N", "note": "Its record has doubts on 1 of 6 places.", "r²SCAN": 0.43, "RPBE": 0.49}, {"member": "amorphous W₅₀Si₂₀N₃₀", "note": "In 1 of 6 places it took a host atom's site. Its record has doubts on 1 of 6 places.", "r²SCAN": -0.39, "PBEsol": -0.51, "RPBE": -0.26}, {"member": "amorphous W₆₄B₂₀N₁₆", "note": "In 1 of 6 places it took a host atom's site. Its record has doubts on 1 of 6 places.", "PBEsol": 0.38, "RPBE": 0.55}, {"member": "amorphous Zr₄₁Si₁₁N₄₈", "note": "In 1 of 6 places it took a host atom's site. Its record has doubts on 1 of 6 places.", "PBEsol": -0.36, "RPBE": 0.12}, {"member": "amorphous Zr₆₁Ni₃₉", "note": "In 2 of 6 places it took a host atom's site. Its record has doubts on 1 of 6 places.", "r²SCAN": -0.55, "PBEsol": -0.52, "RPBE": -0.51}]}, {"quantity": "the mean barrier of the lowest single hop that was found from where it came to rest, in eV", "methods_and_checks": [{"for": ["amorphous Al₆₀Ti₄₀", "amorphous Co₅₀Ta₅₀", "amorphous Co₅₀Ti₅₀", "amorphous Co₅₀Zr₅₀", "amorphous Co₅₅W₄₅", "amorphous Cu₅₀Ta₅₀", "amorphous Cu₅₀Zr₅₀", "amorphous Ir₄₅Ta₅₅", "amorphous Ni₅₀Ta₅₀", "amorphous Ni₅₀Zr₅₀", "amorphous Ni₅₅W₄₅", "amorphous Ni₆₀Nb₄₀", "amorphous Ru₅₀Ta₅₀", "amorphous Ru₅₀Ti₅₀", "amorphous Ru₅₀Zr₅₀", "amorphous Ru₇₀Ta₃₀", "amorphous Ti₆₀Ni₄₀", "amorphous Zr₆₁Ni₃₉"], "about": "Plane-wave PAW DFT, on paths that a learned potential proposed, in cells of 100 to 120 atoms that learned potentials quenched. The other methods are single points on them, and PBEsol's and RPBE's are scaled to their own volumes. This missed its check. In 16 scored cases in glasses of metals alone, the main method's mean barrier was on average 48% from the measured activation energy of diffusion (Hahn et al., 1987; Dörner and Mehrer, 1991; Sharma et al., 1994; Faupel et al., 2003; Rigoni et al., 2024), and too low in all, where our mark was 20%. So these single hops' barriers and rates shouldn't be taken for those of long-range diffusion. Changes between guests in one glass were off by a mean of 0.18 eV, or 65% of their measured size, and 8 of the 8 over 0.3 eV had the right sign. Ag's mean barrier in CuZr was 32% over a doubtful measurement that we had set aside beforehand. No solution energy was checked. Sites differ, so in nitrides and carbides a case's mean solution energy has a standard error of about 0.24 eV (34% of its typical size), and its mean barrier one of 0.23 eV (18%). In other hosts those are 0.16 eV (26%) and 0.18 eV (16%)."}, {"for": ["amorphous Co₂₀Fe₆₀B₂₀", "amorphous Co₆₉W₁₄P₁₇", "amorphous Ni₈₀P₂₀", "amorphous Pd₈₀Si₂₀", "amorphous Ru₇₂B₂₈", "amorphous Ru₈₀P₂₀"], "about": "Plane-wave PAW DFT, on paths that a learned potential proposed, in cells of 100 to 120 atoms that learned potentials quenched. The other methods are single points on them, and PBEsol's and RPBE's are scaled to their own volumes. This missed its check. In 16 scored cases in Pd–Cu–Si and Fe–Ni–B glasses, the main method's mean barrier was on average 58% from the measured activation energy of diffusion (as tabulated by Faupel et al., Rev. Mod. Phys., 2003), and too low in all, where our mark was 25%. So these single hops' barriers and rates shouldn't be taken for those of long-range diffusion. Changes between guests in one glass were off by a mean of 0.84 eV, or 95% of their measured size, and 29 of the 45 over 0.3 eV had the right sign. No solution energy was checked. Sites differ, so in nitrides and carbides a case's mean solution energy has a standard error of about 0.24 eV (34% of its typical size), and its mean barrier one of 0.23 eV (18%). In other hosts those are 0.16 eV (26%) and 0.18 eV (16%)."}, {"for": ["amorphous Hf₄₁Si₁₁N₄₈", "amorphous MoN", "amorphous Mo₂C", "amorphous Mo₃₆Si₁₈N₄₆", "amorphous NbN", "amorphous Ru₃₇Ta₃₇N₂₆", "amorphous Ru₄₆W₂₈N₂₆", "amorphous TaB₂", "amorphous TaC", "amorphous TaN", "amorphous Ta₂N", "amorphous Ta₃₆Si₁₄N₅₀", "amorphous Ta₃₉Al₁₄N₄₇", "amorphous Ta₄N", "amorphous Ta₄₀W₃₅Si₂₅", "amorphous Ta₅₀C₂₅N₂₅", "amorphous Ta₅₀N₃₂O₁₈", "amorphous Ta₅₀Si₂₀N₃₀", "amorphous Ta₇₅Si₂₅", "amorphous TiB₂", "amorphous TiN", "amorphous TiSi", "amorphous Ti₃₅Al₁₅N₅₀", "amorphous Ti₃₅Si₂₂N₄₃", "amorphous Ti₃₈B₂₅N₃₇", "amorphous Ti₄₂C₁₇N₄₁", "amorphous Ti₄₂Si₈N₅₀", "amorphous Ti₄₇N₃₃O₂₀", "amorphous VN", "amorphous WN", "amorphous WSi₂", "amorphous W₂C", "amorphous W₂N", "amorphous W₃₆Si₁₄N₅₀", "amorphous W₃₉Si₂₃N₃₈", "amorphous W₄N", "amorphous W₅₀Si₂₀N₃₀", "amorphous W₆₄B₂₀N₁₆", "amorphous Zr₄₁Si₁₁N₄₈"], "about": "Plane-wave PAW DFT, on paths that a learned potential proposed, in cells of 100 to 120 atoms that learned potentials quenched. The other methods are single points on them, and PBEsol's and RPBE's are scaled to their own volumes. This missed its check. It rests on three loose measurements of Cu's activation energy, with a mark of 25% on average. The last probably includes the energy of solution, and our mean top over the element is 58% under it. We found no value that we could use for amorphous Ta–N, Ta–Si–N, Ti–Si–N, W–N or a carbide. In 32 scored cases in metallic glasses the same barrier was on average 53% off, and too low in all. So these single hops' barriers and rates shouldn't be taken for those of long-range diffusion. No solution energy was checked. Sites differ, so in nitrides and carbides a case's mean solution energy has a standard error of about 0.24 eV (34% of its typical size), and its mean barrier one of 0.23 eV (18%). In other hosts those are 0.16 eV (26%) and 0.18 eV (16%)."}], "members": [{"member": "amorphous Al₆₀Ti₄₀"}, {"member": "amorphous Co₂₀Fe₆₀B₂₀"}, {"member": "amorphous Co₅₀Ta₅₀"}, {"member": "amorphous Co₅₀Ti₅₀"}, {"member": "amorphous Co₅₀Zr₅₀"}, {"member": "amorphous Co₅₅W₄₅"}, {"member": "amorphous Co₆₉W₁₄P₁₇"}, {"member": "amorphous Cu₅₀Ta₅₀", "note": "In 3 of 6 places it took a host atom's site.", "r²SCAN": 1.14, "PBEsol": 1.09, "RPBE": 1.01}, {"member": "amorphous Cu₅₀Zr₅₀", "note": "In 1 of 6 places it took a host atom's site. Its record has doubts on 1 of 6 places.", "r²SCAN": 0.76, "PBEsol": 0.67, "RPBE": 0.64}, {"member": "amorphous Hf₄₁Si₁₁N₄₈", "r²SCAN": 1.18, "PBEsol": 1.15}, {"member": "amorphous Ir₄₅Ta₅₅", "note": "In 2 of 6 places it took a host atom's site.", "r²SCAN": 1.5, "PBEsol": 1.45, "RPBE": 1.39}, {"member": "amorphous MoN", "note": "In 2 of 6 places it took a host atom's site. Its record has doubts on 1 of 6 places.", "r²SCAN": 1.59, "PBEsol": 1.67, "RPBE": 1.54}, {"member": "amorphous Mo₂C", "note": "In 1 of 6 places it took a host atom's site. Its record has doubts on 2 of 6 places.", "r²SCAN": 1.51, "PBEsol": 1.45, "RPBE": 1.4}, {"member": "amorphous Mo₃₆Si₁₈N₄₆"}, {"member": "amorphous NbN", "note": "In 1 of 6 places it took a host atom's site. Its record has doubts on 2 of 6 places.", "r²SCAN": 1.64, "PBEsol": 1.61, "RPBE": 1.47}, {"member": "amorphous Ni₅₀Ta₅₀", "note": "In 4 of 6 places it took a host atom's site.", "r²SCAN": 1.13, "PBEsol": 1.14}, {"member": "amorphous Ni₅₀Zr₅₀", "note": "In 4 of 6 places it took a host atom's site.", "r²SCAN": 1.02, "PBEsol": 1.02, "RPBE": 0.93}, {"member": "amorphous Ni₅₅W₄₅", "note": "In 5 of 6 places it took a host atom's site. Its record has doubts on 1 of 6 places.", "r²SCAN": 2.23, "PBEsol": 2.26, "RPBE": 2.06}, {"member": "amorphous Ni₆₀Nb₄₀", "note": "In 5 of 6 places it took a host atom's site. Its record has doubts on 1 of 6 places.", "r²SCAN": 1.68, "PBEsol": 1.7, "RPBE": 1.57}, {"member": "amorphous Ni₈₀P₂₀"}, {"member": "amorphous Pd₈₀Si₂₀", "note": "In 1 of 6 places it took a host atom's site. Its record has doubts on 1 of 6 places.", "PBEsol": 0.64, "RPBE": 0.55}, {"member": "amorphous Ru₃₇Ta₃₇N₂₆", "note": "In 1 of 6 places it took a host atom's site.", "r²SCAN": 1.41, "PBEsol": 1.29, "RPBE": 1.26}, {"member": "amorphous Ru₄₆W₂₈N₂₆", "note": "Its record has doubts on 3 of 6 places.", "r²SCAN": 1.38, "PBEsol": 1.4, "RPBE": 1.34}, {"member": "amorphous Ru₅₀Ta₅₀", "note": "In 1 of 6 places it took a host atom's site.", "r²SCAN": 1.37, "PBEsol": 1.33, "RPBE": 1.24}, {"member": "amorphous Ru₅₀Ti₅₀", "note": "5 of 6 places gave a value. In 3 of 6 places it took a host atom's site.", "r²SCAN": 1.34, "PBEsol": 1.35, "RPBE": 1.25}, {"member": "amorphous Ru₅₀Zr₅₀", "note": "In 1 of 6 places it took a host atom's site.", "r²SCAN": 1.08, "RPBE": 1.04}, {"member": "amorphous Ru₇₀Ta₃₀", "note": "In 3 of 6 places it took a host atom's site.", "r²SCAN": 1.32, "PBEsol": 1.35, "RPBE": 1.23}, {"member": "amorphous Ru₇₂B₂₈", "note": "In 2 of 6 places it took a host atom's site. Its record has doubts on 1 of 6 places.", "PBEsol": 2.15, "RPBE": 1.88}, {"member": "amorphous Ru₈₀P₂₀", "note": "In 1 of 6 places it took a host atom's site.", "r²SCAN": 1.04, "PBEsol": 1.15, "RPBE": 0.96}, {"member": "amorphous TaB₂", "note": "In 1 of 6 places it took a host atom's site. Its record has doubts on 2 of 6 places.", "PBEsol": 2.14, "RPBE": 1.94}, {"member": "amorphous TaC", "note": "Its record has doubts on 2 of 6 places.", "r²SCAN": 1.78, "PBEsol": 1.79, "RPBE": 1.68}, {"member": "amorphous TaN", "note": "Its record has doubts on 3 of 6 places.", "r²SCAN": 1.31, "PBEsol": 1.25, "RPBE": 1.16}, {"member": "amorphous Ta₂N", "note": "Its record has doubts on 3 of 6 places.", "RPBE": 1.63}, {"member": "amorphous Ta₃₆Si₁₄N₅₀", "note": "Its record has doubts on 3 of 6 places.", "r²SCAN": 1.44, "PBEsol": 1.29, "RPBE": 1.28}, {"member": "amorphous Ta₃₉Al₁₄N₄₇", "r²SCAN": 1.31, "PBEsol": 1.23}, {"member": "amorphous Ta₄N", "r²SCAN": 2.17, "PBEsol": 2.1, "RPBE": 2.06}, {"member": "amorphous Ta₄₀W₃₅Si₂₅", "note": "In 2 of 6 places it took a host atom's site. Its record has doubts on 4 of 6 places.", "r²SCAN": 1.25, "PBEsol": 1.21, "RPBE": 1.15}, {"member": "amorphous Ta₅₀C₂₅N₂₅", "note": "Its record has doubts on 2 of 6 places.", "r²SCAN": 1.87, "PBEsol": 1.78, "RPBE": 1.69}, {"member": "amorphous Ta₅₀N₃₂O₁₈", "note": "Its record has doubts on 1 of 6 places.", "r²SCAN": 0.97, "RPBE": 0.77}, {"member": "amorphous Ta₅₀Si₂₀N₃₀", "note": "In 2 of 6 places it took a host atom's site. Its record has doubts on 1 of 6 places.", "r²SCAN": 1.5, "PBEsol": 1.29, "RPBE": 1.31}, {"member": "amorphous Ta₇₅Si₂₅", "note": "In 1 of 6 places it took a host atom's site.", "r²SCAN": 0.84, "PBEsol": 0.75, "RPBE": 0.76}, {"member": "amorphous TiB₂", "note": "In 4 of 6 places it took a host atom's site. Its record has doubts on 4 of 6 places.", "r²SCAN": 2.15, "PBEsol": 2.12, "RPBE": 2.0}, {"member": "amorphous TiN", "note": "Its record has doubts on 2 of 4 places.", "PBEsol": 1.54, "RPBE": 1.45}, {"member": "amorphous TiSi", "note": "In 1 of 6 places it took a host atom's site. Its record has doubts on 1 of 6 places.", "r²SCAN": 1.05, "PBEsol": 1.0, "RPBE": 0.93}, {"member": "amorphous Ti₃₅Al₁₅N₅₀", "r²SCAN": 1.26, "RPBE": 1.1}, {"member": "amorphous Ti₃₅Si₂₂N₄₃"}, {"member": "amorphous Ti₃₈B₂₅N₃₇", "note": "Its record has doubts on 3 of 6 places.", "r²SCAN": 1.56, "PBEsol": 1.61, "RPBE": 1.45}, {"member": "amorphous Ti₄₂C₁₇N₄₁", "note": "In 1 of 6 places it took a host atom's site. Its record has doubts on 1 of 6 places.", "r²SCAN": 1.38, "PBEsol": 1.31, "RPBE": 1.26}, {"member": "amorphous Ti₄₂Si₈N₅₀", "note": "In 1 of 6 places it took a host atom's site.", "PBEsol": 1.25, "RPBE": 1.3}, {"member": "amorphous Ti₄₇N₃₃O₂₀", "r²SCAN": 1.2, "PBEsol": 1.12}, {"member": "amorphous Ti₆₀Ni₄₀"}, {"member": "amorphous VN"}, {"member": "amorphous WN", "note": "In 1 of 6 places it took a host atom's site. Its record has doubts on 2 of 6 places.", "RPBE": 1.28}, {"member": "amorphous WSi₂", "note": "In 1 of 6 places it took a host atom's site. Its record has doubts on 1 of 6 places.", "r²SCAN": 1.16, "PBEsol": 1.1, "RPBE": 1.01}, {"member": "amorphous W₂C", "note": "In 1 of 6 places it took a host atom's site. Its record has doubts on 2 of 6 places.", "r²SCAN": 2.06, "PBEsol": 2.08, "RPBE": 1.94}, {"member": "amorphous W₂N", "note": "In 2 of 6 places it took a host atom's site. Its record has doubts on 4 of 6 places.", "r²SCAN": 1.77, "PBEsol": 1.78, "RPBE": 1.6}, {"member": "amorphous W₃₆Si₁₄N₅₀", "note": "In 1 of 6 places it took a host atom's site. Its record has doubts on 2 of 6 places.", "r²SCAN": 1.34, "PBEsol": 1.21, "RPBE": 1.2}, {"member": "amorphous W₃₉Si₂₃N₃₈", "note": "Its record has doubts on 1 of 6 places.", "r²SCAN": 1.31, "PBEsol": 1.27, "RPBE": 1.18}, {"member": "amorphous W₄N", "note": "Its record has doubts on 1 of 6 places.", "r²SCAN": 1.47, "PBEsol": 1.48, "RPBE": 1.36}, {"member": "amorphous W₅₀Si₂₀N₃₀", "note": "In 1 of 6 places it took a host atom's site. Its record has doubts on 1 of 6 places.", "r²SCAN": 1.52, "PBEsol": 1.5, "RPBE": 1.36}, {"member": "amorphous W₆₄B₂₀N₁₆", "note": "In 1 of 6 places it took a host atom's site. Its record has doubts on 1 of 6 places.", "r²SCAN": 1.42, "PBEsol": 1.34, "RPBE": 1.25}, {"member": "amorphous Zr₄₁Si₁₁N₄₈", "note": "In 1 of 6 places it took a host atom's site. Its record has doubts on 1 of 6 places.", "r²SCAN": 1.5, "PBEsol": 1.41, "RPBE": 1.3}, {"member": "amorphous Zr₆₁Ni₃₉", "note": "In 2 of 6 places it took a host atom's site. Its record has doubts on 1 of 6 places.", "r²SCAN": 0.88, "PBEsol": 0.87, "RPBE": 0.81}]}, {"quantity": "the mean energy at that hop's top, against the guest's element, in eV", "methods_and_checks": [{"for": ["amorphous Al₆₀Ti₄₀", "amorphous Co₅₀Ta₅₀", "amorphous Co₅₀Ti₅₀", "amorphous Co₅₀Zr₅₀", "amorphous Co₅₅W₄₅", "amorphous Cu₅₀Ta₅₀", "amorphous Cu₅₀Zr₅₀", "amorphous Ir₄₅Ta₅₅", "amorphous Ni₅₀Ta₅₀", "amorphous Ni₅₀Zr₅₀", "amorphous Ni₅₅W₄₅", "amorphous Ni₆₀Nb₄₀", "amorphous Ru₅₀Ta₅₀", "amorphous Ru₅₀Ti₅₀", "amorphous Ru₅₀Zr₅₀", "amorphous Ru₇₀Ta₃₀", "amorphous Ti₆₀Ni₄₀", "amorphous Zr₆₁Ni₃₉"], "about": "Plane-wave PAW DFT, on paths that a learned potential proposed, in cells of 100 to 120 atoms that learned potentials quenched. The other methods are single points on them, and PBEsol's and RPBE's are scaled to their own volumes. This missed its check. In 16 scored cases in glasses of metals alone, the main method's mean barrier was on average 48% from the measured activation energy of diffusion (Hahn et al., 1987; Dörner and Mehrer, 1991; Sharma et al., 1994; Faupel et al., 2003; Rigoni et al., 2024), and too low in all, where our mark was 20%. So these single hops' barriers and rates shouldn't be taken for those of long-range diffusion. Changes between guests in one glass were off by a mean of 0.18 eV, or 65% of their measured size, and 8 of the 8 over 0.3 eV had the right sign. Ag's mean barrier in CuZr was 32% over a doubtful measurement that we had set aside beforehand. No solution energy was checked. Sites differ, so in nitrides and carbides a case's mean solution energy has a standard error of about 0.24 eV (34% of its typical size), and its mean barrier one of 0.23 eV (18%). In other hosts those are 0.16 eV (26%) and 0.18 eV (16%)."}, {"for": ["amorphous Co₂₀Fe₆₀B₂₀", "amorphous Co₆₉W₁₄P₁₇", "amorphous Ni₈₀P₂₀", "amorphous Pd₈₀Si₂₀", "amorphous Ru₇₂B₂₈", "amorphous Ru₈₀P₂₀"], "about": "Plane-wave PAW DFT, on paths that a learned potential proposed, in cells of 100 to 120 atoms that learned potentials quenched. The other methods are single points on them, and PBEsol's and RPBE's are scaled to their own volumes. This missed its check. In 16 scored cases in Pd–Cu–Si and Fe–Ni–B glasses, the main method's mean barrier was on average 58% from the measured activation energy of diffusion (as tabulated by Faupel et al., Rev. Mod. Phys., 2003), and too low in all, where our mark was 25%. So these single hops' barriers and rates shouldn't be taken for those of long-range diffusion. Changes between guests in one glass were off by a mean of 0.84 eV, or 95% of their measured size, and 29 of the 45 over 0.3 eV had the right sign. No solution energy was checked. Sites differ, so in nitrides and carbides a case's mean solution energy has a standard error of about 0.24 eV (34% of its typical size), and its mean barrier one of 0.23 eV (18%). In other hosts those are 0.16 eV (26%) and 0.18 eV (16%)."}, {"for": ["amorphous Hf₄₁Si₁₁N₄₈", "amorphous MoN", "amorphous Mo₂C", "amorphous Mo₃₆Si₁₈N₄₆", "amorphous NbN", "amorphous Ru₃₇Ta₃₇N₂₆", "amorphous Ru₄₆W₂₈N₂₆", "amorphous TaB₂", "amorphous TaC", "amorphous TaN", "amorphous Ta₂N", "amorphous Ta₃₆Si₁₄N₅₀", "amorphous Ta₃₉Al₁₄N₄₇", "amorphous Ta₄N", "amorphous Ta₄₀W₃₅Si₂₅", "amorphous Ta₅₀C₂₅N₂₅", "amorphous Ta₅₀N₃₂O₁₈", "amorphous Ta₅₀Si₂₀N₃₀", "amorphous Ta₇₅Si₂₅", "amorphous TiB₂", "amorphous TiN", "amorphous TiSi", "amorphous Ti₃₅Al₁₅N₅₀", "amorphous Ti₃₅Si₂₂N₄₃", "amorphous Ti₃₈B₂₅N₃₇", "amorphous Ti₄₂C₁₇N₄₁", "amorphous Ti₄₂Si₈N₅₀", "amorphous Ti₄₇N₃₃O₂₀", "amorphous VN", "amorphous WN", "amorphous WSi₂", "amorphous W₂C", "amorphous W₂N", "amorphous W₃₆Si₁₄N₅₀", "amorphous W₃₉Si₂₃N₃₈", "amorphous W₄N", "amorphous W₅₀Si₂₀N₃₀", "amorphous W₆₄B₂₀N₁₆", "amorphous Zr₄₁Si₁₁N₄₈"], "about": "Plane-wave PAW DFT, on paths that a learned potential proposed, in cells of 100 to 120 atoms that learned potentials quenched. The other methods are single points on them, and PBEsol's and RPBE's are scaled to their own volumes. This missed its check. It rests on three loose measurements of Cu's activation energy, with a mark of 25% on average. The last probably includes the energy of solution, and our mean top over the element is 58% under it. We found no value that we could use for amorphous Ta–N, Ta–Si–N, Ti–Si–N, W–N or a carbide. In 32 scored cases in metallic glasses the same barrier was on average 53% off, and too low in all. So these single hops' barriers and rates shouldn't be taken for those of long-range diffusion. No solution energy was checked. Sites differ, so in nitrides and carbides a case's mean solution energy has a standard error of about 0.24 eV (34% of its typical size), and its mean barrier one of 0.23 eV (18%). In other hosts those are 0.16 eV (26%) and 0.18 eV (16%)."}], "members": [{"member": "amorphous Al₆₀Ti₄₀"}, {"member": "amorphous Co₂₀Fe₆₀B₂₀"}, {"member": "amorphous Co₅₀Ta₅₀"}, {"member": "amorphous Co₅₀Ti₅₀"}, {"member": "amorphous Co₅₀Zr₅₀"}, {"member": "amorphous Co₅₅W₄₅"}, {"member": "amorphous Co₆₉W₁₄P₁₇"}, {"member": "amorphous Cu₅₀Ta₅₀", "note": "In 3 of 6 places it took a host atom's site.", "r²SCAN": 0.81, "PBEsol": 0.84, "RPBE": 0.77}, {"member": "amorphous Cu₅₀Zr₅₀", "note": "In 1 of 6 places it took a host atom's site. Its record has doubts on 1 of 6 places.", "r²SCAN": 0.44, "PBEsol": 0.47}, {"member": "amorphous Hf₄₁Si₁₁N₄₈", "r²SCAN": 1.77, "PBEsol": 1.41, "RPBE": 1.76}, {"member": "amorphous Ir₄₅Ta₅₅", "note": "In 2 of 6 places it took a host atom's site.", "r²SCAN": 0.96, "PBEsol": 0.88, "RPBE": 0.89}, {"member": "amorphous MoN"}, {"member": "amorphous Mo₂C", "note": "In 1 of 6 places it took a host atom's site. Its record has doubts on 2 of 6 places.", "r²SCAN": 2.36, "PBEsol": 2.29, "RPBE": 2.28}, {"member": "amorphous Mo₃₆Si₁₈N₄₆"}, {"member": "amorphous NbN", "note": "In 1 of 6 places it took a host atom's site. Its record has doubts on 2 of 6 places.", "r²SCAN": 1.59, "PBEsol": 1.33}, {"member": "amorphous Ni₅₀Ta₅₀", "note": "In 4 of 6 places it took a host atom's site.", "r²SCAN": 1.1, "PBEsol": 1.13, "RPBE": 1.04}, {"member": "amorphous Ni₅₀Zr₅₀", "note": "In 4 of 6 places it took a host atom's site.", "r²SCAN": 0.36, "PBEsol": 0.42, "RPBE": 0.37}, {"member": "amorphous Ni₅₅W₄₅", "note": "In 5 of 6 places it took a host atom's site. Its record has doubts on 1 of 6 places.", "PBEsol": 1.26, "RPBE": 1.15}, {"member": "amorphous Ni₆₀Nb₄₀", "note": "In 5 of 6 places it took a host atom's site. Its record has doubts on 1 of 6 places.", "PBEsol": 1.22, "RPBE": 1.07}, {"member": "amorphous Ni₈₀P₂₀"}, {"member": "amorphous Pd₈₀Si₂₀", "note": "In 1 of 6 places it took a host atom's site. Its record has doubts on 1 of 6 places.", "r²SCAN": -0.73, "PBEsol": -0.81, "RPBE": -0.82}, {"member": "amorphous Ru₃₇Ta₃₇N₂₆", "note": "In 1 of 6 places it took a host atom's site.", "r²SCAN": 1.45, "PBEsol": 1.32, "RPBE": 1.41}, {"member": "amorphous Ru₄₆W₂₈N₂₆", "note": "Its record has doubts on 3 of 6 places.", "r²SCAN": 0.7, "PBEsol": 0.72, "RPBE": 0.89}, {"member": "amorphous Ru₅₀Ta₅₀", "note": "In 1 of 6 places it took a host atom's site.", "r²SCAN": 0.97, "PBEsol": 0.99, "RPBE": 0.88}, {"member": "amorphous Ru₅₀Ti₅₀", "note": "5 of 6 places gave a value. In 3 of 6 places it took a host atom's site.", "r²SCAN": 0.73, "PBEsol": 0.72, "RPBE": 0.66}, {"member": "amorphous Ru₅₀Zr₅₀", "note": "In 1 of 6 places it took a host atom's site.", "r²SCAN": 0.33, "PBEsol": 0.33, "RPBE": 0.3}, {"member": "amorphous Ru₇₀Ta₃₀", "note": "In 3 of 6 places it took a host atom's site.", "r²SCAN": 0.57, "PBEsol": 0.65, "RPBE": 0.54}, {"member": "amorphous Ru₇₂B₂₈", "note": "In 2 of 6 places it took a host atom's site. Its record has doubts on 1 of 6 places.", "PBEsol": 1.86, "RPBE": 1.57}, {"member": "amorphous Ru₈₀P₂₀", "note": "In 1 of 6 places it took a host atom's site.", "r²SCAN": 0.47, "PBEsol": 0.57, "RPBE": 0.42}, {"member": "amorphous TaB₂", "note": "In 1 of 6 places it took a host atom's site. Its record has doubts on 2 of 6 places.", "r²SCAN": 2.63, "PBEsol": 2.38, "RPBE": 2.45}, {"member": "amorphous TaC", "note": "Its record has doubts on 2 of 6 places.", "r²SCAN": 1.4, "PBEsol": 1.05, "RPBE": 1.36}, {"member": "amorphous TaN", "note": "Its record has doubts on 3 of 6 places.", "r²SCAN": 1.89, "PBEsol": 1.56, "RPBE": 1.91}, {"member": "amorphous Ta₂N", "note": "Its record has doubts on 3 of 6 places.", "PBEsol": 1.88, "RPBE": 1.91}, {"member": "amorphous Ta₃₆Si₁₄N₅₀", "note": "Its record has doubts on 3 of 6 places.", "r²SCAN": 1.05, "PBEsol": 0.7, "RPBE": 1.14}, {"member": "amorphous Ta₃₉Al₁₄N₄₇", "r²SCAN": 2.16, "PBEsol": 1.85, "RPBE": 2.09}, {"member": "amorphous Ta₄N", "r²SCAN": 1.6, "PBEsol": 1.58, "RPBE": 1.58}, {"member": "amorphous Ta₄₀W₃₅Si₂₅", "note": "In 2 of 6 places it took a host atom's site. Its record has doubts on 4 of 6 places.", "r²SCAN": 1.85, "PBEsol": 1.82, "RPBE": 1.82}, {"member": "amorphous Ta₅₀C₂₅N₂₅", "note": "Its record has doubts on 2 of 6 places.", "r²SCAN": 1.97, "PBEsol": 1.67, "RPBE": 1.87}, {"member": "amorphous Ta₅₀N₃₂O₁₈", "note": "Its record has doubts on 1 of 6 places.", "r²SCAN": 0.75, "PBEsol": 0.62, "RPBE": 1.09}, {"member": "amorphous Ta₅₀Si₂₀N₃₀"}, {"member": "amorphous Ta₇₅Si₂₅", "note": "In 1 of 6 places it took a host atom's site.", "r²SCAN": 1.81, "PBEsol": 1.75, "RPBE": 1.71}, {"member": "amorphous TiB₂"}, {"member": "amorphous TiN", "note": "Its record has doubts on 2 of 4 places.", "r²SCAN": 2.13, "RPBE": 2.1}, {"member": "amorphous TiSi", "note": "In 1 of 6 places it took a host atom's site. Its record has doubts on 1 of 6 places.", "PBEsol": 1.59, "RPBE": 1.47}, {"member": "amorphous Ti₃₅Al₁₅N₅₀", "r²SCAN": 1.7, "PBEsol": 1.16, "RPBE": 1.67}, {"member": "amorphous Ti₃₅Si₂₂N₄₃"}, {"member": "amorphous Ti₃₈B₂₅N₃₇", "note": "Its record has doubts on 3 of 6 places.", "r²SCAN": 1.6, "PBEsol": 1.29}, {"member": "amorphous Ti₄₂C₁₇N₄₁", "note": "In 1 of 6 places it took a host atom's site. Its record has doubts on 1 of 6 places.", "PBEsol": 0.17, "RPBE": 0.74}, {"member": "amorphous Ti₄₂Si₈N₅₀", "note": "In 1 of 6 places it took a host atom's site.", "PBEsol": 0.67, "RPBE": 1.23}, {"member": "amorphous Ti₄₇N₃₃O₂₀", "r²SCAN": 1.28, "PBEsol": 1.02, "RPBE": 1.5}, {"member": "amorphous Ti₆₀Ni₄₀"}, {"member": "amorphous VN"}, {"member": "amorphous WN", "note": "In 1 of 6 places it took a host atom's site. Its record has doubts on 2 of 6 places.", "r²SCAN": 0.67, "PBEsol": 0.52, "RPBE": 0.88}, {"member": "amorphous WSi₂", "note": "In 1 of 6 places it took a host atom's site. Its record has doubts on 1 of 6 places.", "r²SCAN": 0.98, "RPBE": 0.86}, {"member": "amorphous W₂C", "note": "In 1 of 6 places it took a host atom's site. Its record has doubts on 2 of 6 places.", "r²SCAN": 2.35, "PBEsol": 2.25, "RPBE": 2.29}, {"member": "amorphous W₂N", "note": "In 2 of 6 places it took a host atom's site. Its record has doubts on 4 of 6 places.", "r²SCAN": 1.82, "RPBE": 1.75}, {"member": "amorphous W₃₆Si₁₄N₅₀", "note": "In 1 of 6 places it took a host atom's site. Its record has doubts on 2 of 6 places.", "r²SCAN": 0.22, "PBEsol": 0.21, "RPBE": 0.62}, {"member": "amorphous W₃₉Si₂₃N₃₈", "note": "Its record has doubts on 1 of 6 places.", "r²SCAN": 0.46, "PBEsol": 0.3}, {"member": "amorphous W₄N", "note": "Its record has doubts on 1 of 6 places.", "r²SCAN": 1.9, "PBEsol": 1.89, "RPBE": 1.85}, {"member": "amorphous W₅₀Si₂₀N₃₀", "note": "In 1 of 6 places it took a host atom's site. Its record has doubts on 1 of 6 places.", "r²SCAN": 1.14, "PBEsol": 1.0, "RPBE": 1.1}, {"member": "amorphous W₆₄B₂₀N₁₆", "note": "In 1 of 6 places it took a host atom's site. Its record has doubts on 1 of 6 places.", "r²SCAN": 1.82, "PBEsol": 1.72}, {"member": "amorphous Zr₄₁Si₁₁N₄₈", "note": "In 1 of 6 places it took a host atom's site. Its record has doubts on 1 of 6 places.", "r²SCAN": 1.43, "PBEsol": 1.05, "RPBE": 1.43}, {"member": "amorphous Zr₆₁Ni₃₉", "note": "In 2 of 6 places it took a host atom's site. Its record has doubts on 1 of 6 places.", "r²SCAN": 0.33, "PBEsol": 0.36, "RPBE": 0.3}]}]}